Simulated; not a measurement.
{"formula": "C4H6FN3Zn", "space_group": "I-42d", "property": "phonon spectrum", "method": {"name": "harmonic phonons by finite displacements in r²SCAN+rVV10", "program": "The DFT code for the forces and phonopy 4.13 for the interpolation, with our own scripts for the force constants and sums", "known_error": "In our tests of r²SCAN on insulators without moments, the highest optical frequency at Γ, without any longitudinal shift, was typically 1.3% from the measured one (91 crystals) and the entropy at 298 K 1.2% (62), with nine in ten within about 6 and 4%, but one soft polar mode was 30% too low."}, "notes": ["The force constants are from frozen waves at 4 distinct wavevectors, on a superlattice that is at least 12 Å across.", "The LO–TO splitting is from Born charges and ε∞ found by perturbation theory with r²SCAN.", "The sums over the modes are given whether or not the crystal survives to each temperature, and leave out anharmonicity and thermal expansion.", "An instability between the calculated wavevectors could be missed, as could a weak one to a uniform strain.", "The Debye temperature is that of a Debye spectrum with the same mean frequency, and can lie far from the usual one, which rests on the sound waves.", "The dispersion's lines are in the reciprocal axes of the conventional cell, and run from Γ up to the wave that doubles the primitive cell. A point with * is interpolated, which is least sure for the lowest branches, and can make a real mode imaginary. At ζ = 0 the longitudinal modes have their shift for that direction. Only the lowest and the highest modes are listed, and … stands for the rest.", "Wavevectors q are in the reciprocal axes of the conventional cell. After ≡ comes the shortest equivalent one.", "The remaining notes are on the crystal's structure and ground state.", "The gap in r²SCAN+rVV10 is typically 20 to 30% too narrow, by our tests."], "caution": "Some of these results are doubtful; see the notes after them.", "values": {"has_imaginary_modes": null, "highest_frequency_cm-1": 3146, "optical_frequencies_at_gamma_cm-1": [11, 39, 39, 47, 84, 87, 99, 99, 116, 126, 126, 136, 139, 141, 151, 151, 154, 159, 162, 162, 164, 177, 178, 182, 182, 192, 194, 196, 196, 206, 214, 216, 216, 225, 229, 229, 233, 237, 242, 247, 247, 254, 256, 265, 265, 283, 291, 291, 293, 307, 307, 344, 344, 360, 360, 362, 365, 376, 376, 377, 394, 421, 426, 437, 437, 488, 488, 495, 500, 629, 629, 630, 632, 703, 703, 703, 704, 704, 704, 706, 707, 783, 783, 783, 788, 993, 996, 996, 999, 1032, 1032, 1032, 1032, 1042, 1042, 1047, 1047, 1048, 1048, 1052, 1055, 1106, 1107, 1107, 1111, 1116, 1119, 1119, 1120, 1148, 1149, 1149, 1150, 1349, 1351, 1351, 1353, 1383, 1384, 1384, 1385, 1387, 1387, 1396, 1396, 1424, 1427, 1427, 1440, 1452, 1452, 1453, 1453, 1468, 1468, 1470, 1472, 1479, 1479, 1479, 1483, 1488, 1489, 1489, 1490, 1508, 1508, 1510, 1510, 1537, 1537, 1540, 1541, 3028, 3028, 3029, 3030, 3030, 3030, 3030, 3032, 3097, 3097, 3099, 3099, 3104, 3104, 3105, 3106, 3141, 3141, 3141, 3141, 3146, 3146, 3146, 3146], "frequencies_at_zone_boundary_cm-1": {"q = (0, 0, 1) ≡ (1, 0, 0)": [22, 22, 30, 30, 42, 42, 56, 56, 91, 91, 103, 103, 130, 130, 137, 137, 147, 147, 160, 160, 160, 160, 165, 165, 167, 167, 186, 186, 198, 198, 201, 201, 201, 201, 215, 215, 227, 227, 236, 236, 243, 243, 250, 250, 257, 257, 267, 267, 277, 277, 296, 296, 304, 304, 345, 345, 361, 361, 362, 362, 379, 379, 388, 388, 424, 424, 439, 439, 488, 488, 496, 496, 630, 630, 630, 630, 703, 703, 704, 704, 704, 704, 706, 706, 784, 784, 784, 784, 996, 996, 996, 996, 1032, 1032, 1032, 1032, 1042, 1042, 1047, 1047, 1048, 1048, 1055, 1055, 1107, 1107, 1108, 1108, 1118, 1118, 1119, 1119, 1149, 1149, 1149, 1149, 1350, 1350, 1351, 1351, 1384, 1384, 1384, 1384, 1386, 1386, 1396, 1396, 1431, 1431, 1433, 1433, 1450, 1450, 1456, 1456, 1468, 1468, 1471, 1471, 1477, 1477, 1481, 1481, 1488, 1488, 1490, 1490, 1508, 1508, 1510, 1510, 1538, 1538, 1541, 1541, 3028, 3028, 3030, 3030, 3030, 3030, 3031, 3031, 3097, 3097, 3099, 3099, 3104, 3104, 3106, 3106, 3141, 3141, 3141, 3141, 3146, 3146, 3146, 3146], "q = (1/2, 1/2, 0)": [25, 25, 41, 41, 57, 57, 74, 74, 84, 84, 101, 101, 110, 110, 132, 132, 141, 141, 151, 151, 163, 163, 168, 168, 179, 179, 189, 189, 195, 195, 204, 204, 207, 207, 211, 211, 228, 228, 237, 237, 242, 242, 250, 250, 254, 254, 262, 262, 284, 284, 297, 297, 303, 303, 350, 350, 360, 360, 362, 362, 377, 377, 388, 388, 424, 424, 439, 439, 488, 488, 497, 497, 629, 629, 631, 631, 703, 703, 704, 704, 704, 704, 706, 706, 783, 783, 786, 786, 994, 994, 997, 997, 1032, 1032, 1032, 1032, 1043, 1043, 1043, 1043, 1051, 1051, 1053, 1053, 1106, 1106, 1109, 1109, 1117, 1117, 1120, 1120, 1149, 1149, 1150, 1150, 1350, 1350, 1352, 1352, 1384, 1384, 1385, 1385, 1385, 1385, 1396, 1396, 1426, 1426, 1436, 1436, 1451, 1451, 1454, 1454, 1469, 1469, 1470, 1470, 1479, 1479, 1481, 1481, 1488, 1488, 1490, 1490, 1509, 1509, 1510, 1510, 1538, 1538, 1540, 1540, 3028, 3028, 3029, 3029, 3030, 3030, 3031, 3031, 3098, 3098, 3098, 3098, 3104, 3104, 3105, 3105, 3141, 3141, 3141, 3141, 3146, 3146, 3146, 3146], "q = (1/2, 0, 1/2)": [42, 48, 58, 61, 72, 72, 74, 80, 86, 88, 95, 107, 111, 122, 128, 129, 137, 138, 141, 144, 148, 157, 167, 172, 174, 184, 191, 194, 195, 196, 199, 202, 204, 207, 210, 216, 231, 232, 235, 236, 242, 243, 248, 251, 253, 255, 258, 262, 308, 312, 314, 318, 319, 320, 322, 326, 354, 355, 356, 358, 368, 369, 370, 370, 435, 437, 439, 445, 491, 491, 492, 492, 630, 630, 631, 632, 703, 704, 704, 704, 704, 704, 706, 707, 782, 782, 783, 785, 997, 997, 998, 998, 1028, 1030, 1030, 1031, 1041, 1042, 1042, 1045, 1050, 1053, 1053, 1056, 1106, 1107, 1107, 1109, 1117, 1118, 1119, 1120, 1148, 1148, 1148, 1148, 1354, 1354, 1355, 1356, 1381, 1383, 1383, 1386, 1388, 1391, 1392, 1394, 1415, 1420, 1422, 1428, 1462, 1464, 1464, 1465, 1465, 1466, 1468, 1468, 1476, 1477, 1479, 1481, 1486, 1487, 1487, 1489, 1515, 1516, 1516, 1518, 1535, 1535, 1535, 1535, 3028, 3028, 3029, 3029, 3029, 3030, 3031, 3031, 3097, 3098, 3098, 3099, 3104, 3105, 3105, 3106, 3141, 3141, 3141, 3141, 3146, 3146, 3146, 3146]}, "dispersion_cm-1": {"(ζ, 0, 0)": {"ζ = 0": [0, 0, 0, 11, 39, 43, 47, 84, 87, 99, 100, 116, 126, 126, 136, 139, 141, "…", 3141, 3141, 3141, 3146, 3146, 3146, 3146], "ζ = 1/2*": [16, 18, 25, 39, 42, 52, 70, 72, 87, 89, 97, 107, 112, 129, 129, "…", 3141, 3141, 3146, 3146, 3146, 3146], "ζ = 1": [22, 22, 30, 30, 42, 42, 56, 56, 91, 91, 103, 103, 130, 130, 137, 137, 147, 147, 160, 160, 160, 160, 165, 165, 167, 167, 186, 186, 198, 198, "…", 3106, 3106, 3141, 3141, 3141, 3141, 3146, 3146, 3146, 3146]}, "(ζ, ζ, 0)": {"ζ = 0": [0, 0, 0, 11, 39, 43, 47, 84, 87, 99, 100, 116, 126, 126, 136, 139, 141, "…", 3141, 3141, 3141, 3146, 3146, 3146, 3146], "ζ = 1/4*": [18, 18, 34, 40, 41, 46, 50, 77, 85, 102, 102, 110, 116, 126, 130, 131, "…", 3141, 3141, 3146, 3146, 3146, 3146], "ζ = 1/2": [25, 25, 41, 41, 57, 57, 74, 74, 84, 84, 101, 101, 110, 110, 132, 132, 141, 141, 151, 151, 163, 163, 168, 168, 179, 179, 189, 189, 195, 195, "…", 3105, 3105, 3141, 3141, 3141, 3141, 3146, 3146, 3146, 3146]}, "(0, 0, ζ)": {"ζ = 0": [0, 0, 0, 11, 39, 39, 49, 85, 87, 99, 99, 116, 126, 126, 136, 139, 141, 151, 151, 154, 159, "…", 3141, 3141, 3141, 3141, 3146, 3146, 3146, 3146], "ζ = 1/2*": [54, 56, 56, 67, 70, 70, 76, 82, 82, 84, 92, 98, 110, 118, 118, 130, 138, 138, 138, 141, "…", 3141, 3141, 3141, 3146, 3146, 3146, 3146], "ζ = 1": [22, 22, 30, 30, 42, 42, 56, 56, 91, 91, 103, 103, 130, 130, 137, 137, 147, 147, 160, 160, 160, 160, 165, 165, 167, 167, 186, 186, 198, 198, "…", 3106, 3106, 3141, 3141, 3141, 3141, 3146, 3146, 3146, 3146]}}, "density_of_states": {"bin_width_cm-1": 200, "percent_of_modes": [17, 18, 4, 9, 2, 13, 7, 16, 0, 0, 0, 0, 0, 0, 0, 13]}, "mean_frequency_cm-1": 1058, "mean_frequency_by_element_cm-1": {"Zn": 187, "C": 851, "N": 750, "H": 1629, "F": 257}, "debye_temperature_of_the_mean_frequency_K": 2030, "widest_gap_cm-1": 1487, "branch_groups": [{"branches": 48, "range_cm-1": [0, 270], "kinetic_energy_percent": {"C": 28, "Zn": 22, "N": 20, "H": 19, "F": 11}}, {"branches": 16, "range_cm-1": [277, 394], "kinetic_energy_percent": {"H": 30, "C": 28, "F": 19, "N": 17}}, {"branches": 4, "range_cm-1": [421, 447], "kinetic_energy_percent": {"F": 81}}, {"branches": 4, "range_cm-1": [488, 500], "kinetic_energy_percent": {"N": 40, "C": 30, "H": 24}}, {"branches": 4, "range_cm-1": [629, 632], "kinetic_energy_percent": {"C": 75, "H": 17}}, {"branches": 8, "range_cm-1": [703, 707], "kinetic_energy_percent": {"N": 51, "C": 37, "H": 13}}, {"branches": 4, "range_cm-1": [782, 788], "kinetic_energy_percent": {"C": 46, "N": 40, "H": 13}}, {"branches": 4, "range_cm-1": [993, 999], "kinetic_energy_percent": {"H": 67, "C": 21, "N": 12}}, {"branches": 4, "range_cm-1": [1028, 1033], "kinetic_energy_percent": {"H": 58, "C": 25, "N": 17}}, {"branches": 8, "range_cm-1": [1041, 1057], "kinetic_energy_percent": {"H": 61, "C": 35}}, {"branches": 8, "range_cm-1": [1106, 1120], "kinetic_energy_percent": {"N": 84, "C": 13}}, {"branches": 4, "range_cm-1": [1148, 1150], "kinetic_energy_percent": {"N": 90}}, {"branches": 4, "range_cm-1": [1349, 1356], "kinetic_energy_percent": {"C": 52, "N": 32, "H": 16}}, {"branches": 8, "range_cm-1": [1381, 1396], "kinetic_energy_percent": {"H": 77, "C": 19}}, {"branches": 4, "range_cm-1": [1415, 1440], "kinetic_energy_percent": {"H": 59, "C": 31}}, {"branches": 16, "range_cm-1": [1450, 1490], "kinetic_energy_percent": {"H": 71, "C": 25}}, {"branches": 4, "range_cm-1": [1508, 1519], "kinetic_energy_percent": {"C": 57, "H": 22, "N": 22}}, {"branches": 4, "range_cm-1": [1534, 1541], "kinetic_energy_percent": {"C": 59, "H": 23, "N": 18}}, {"branches": 8, "range_cm-1": [3028, 3032], "kinetic_energy_percent": {"H": 96}}, {"branches": 8, "range_cm-1": [3097, 3106], "kinetic_energy_percent": {"H": 92}}, {"branches": 8, "range_cm-1": [3141, 3146], "kinetic_energy_percent": {"H": 91}}], "zero_point_energy_meV_per_atom": 196.8, "vibrational_free_energy_meV_per_atom": {"50 K": 197, "100 K": 195, "200 K": 190, "298 K": 180, "600 K": 128, "1000 K": 22}, "vibrational_entropy_J_per_K_mol_atoms": {"50 K": 1.1, "100 K": 3.4, "200 K": 7.8, "298 K": 11.6, "600 K": 20.8, "1000 K": 30.0}, "isochoric_heat_capacity_J_per_K_mol_atoms": {"50 K": 2.0, "100 K": 4.7, "200 K": 8.2, "298 K": 10.6, "600 K": 16.0, "1000 K": 19.8}, "isochoric_specific_heat_at_298_K_J_per_g_K": 0.878, "mean_on_site_force_constant_N_per_m": {"Zn": 170, "C": 836, "N": 634, "H": 225, "F": 103}, "rms_displacement_along_one_axis_at_298_K_Å": null, "rms_displacement_along_one_axis_at_0_K_Å": null, "rms_displacement_by_axis_at_298_K_Å": null}, "structure": {"cell": {"a": 13.33, "c": 6.452}, "sites": [["Zn", "8d", 0.1924, 0.25, 0.125], ["C", "16e", 0.0103, 0.1543, 0.7933], ["C", "16e", 0.0215, 0.7113, 0.2704], ["N", "8d", 0.0411, 0.25, 0.125], ["N", "16e", 0.1165, 0.7259, 0.2186], ["H", "16e", 0.0265, 0.0764, 0.8344], ["H", "16e", 0.0493, 0.6559, 0.5722], ["H", "16e", 0.0789, 0.1849, 0.7275], ["F", "8d", 0.6849, 0.25, 0.125]], "relaxed_in": "r²SCAN+rVV10", "starting_structure": "a measured one from the Crystallography Open Database"}, "ground_state": {"method": "r²SCAN+rVV10", "program": "dft", "energy_above_hull_meV_per_atom": 111, "magnetic_order": "none"}, "notes_on_the_results": {"notes": ["The mode of 11 cm⁻¹ at Γ is within the calculation's noise of zero, and so might be imaginary.", "The optical frequencies at Γ are without the shift of the longitudinal modes, which takes none above the highest.", "The zone's boundary is listed only where a wave doubles the cell. The softest mode there has 40% of its kinetic energy on F, 25% on Zn, 16% on N and 16% on C. F moves furthest.", "A mode at Γ or on the zone's boundary is too soft, beside the calculation's noise, to be sure of its frequency or that it's real, so the displacements are unsettled and may be far off, and the sums at 50 to 200 K are less sure than the rest."]}, "run_times": {"this_property": ["r²SCAN+rVV10 single point, 208 runs: from 10 s (60 atoms, 24 k-points) to 35 s (120 atoms, 12 k-points) on 16 vCPUs (AMD EPYC), summing to 79 min.", "r²SCAN DFPT permittivity and Born charges with their ground state (60 atoms, 24 k-points, further k-points of its own for the field's response): 24 s on 16 vCPUs (AMD EPYC).", "phonopy, phonon spectrum and thermal properties from given force constants (60 atoms): 49 s on 4 vCPUs (Intel Xeon).", "phonopy, phonon density of states from given force constants (60 atoms): 8 s on 4 vCPUs (Intel Xeon).", "phonopy, phonon dispersion from given force constants (60 atoms): 5 s on 4 vCPUs (Intel Xeon).", "Together these used 21 vCPU-hours."]}}